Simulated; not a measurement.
{"fragment": "cyclo[CH2CHCHCHCHCH]", "formula": "C6H7", "face": "Co(0001)", "about": "Part of a network of reactions for the thermal atomic layer deposition of Co on itself. The slab was cut from the crystal at rev-vdW-DF2's lattice (a = 2.478, c = 4.003 Å), and is 6.0 Å thick, with its lowest 50% of atoms held. It's a magnet in rev-vdW-DF2, with up to 1.7 μB on an atom, and the learned potentials that proposed its structures take no spin. In rev-vdW-DF2's tests of this slab with Cl, CO and an adatom, a finer k-mesh than the energies' moved an energy of adsorption by up to 0.02 eV (1.2%), a wider cell (where the site was the same) by 0.01 eV (0.7%), and more held layers by 0.02 eV (0.9%), where the percentages are of those energies' mean size. r²SCAN+rVV10 makes the clean slab a stronger magnet than rev-vdW-DF2 does (1.80 μB an atom against 1.67), and can stand apart on it: counted from CH₄ and H₂, it puts a C atom 0.67 eV higher, against at most 0.13 on the pure metals without spin.", "method": "Plane-wave PAW DFT. rev-vdW-DF2 made the structures and vibrations, from starts that learned potentials proposed, and r²SCAN+rVV10, optB88-vdW and RPBE are single points on those structures. optB88-vdW is close kin to rev-vdW-DF2, so their agreement shows little, and RPBE has no dispersion, so it binds large fragments too weakly. A star marks what is adsorbed. Each fragment is alone in its cell on a clean face, where a film that grows is crowded and rough. Energies are electronic, with no zero-point energy unless they say so. The slab is Co64, with its lowest 32 atoms held, in a cell of 0.85 nm² by 22.5 Å, with a dipole correction. Its k-mesh is 2×2 shifted for structures and 3×3 shifted for energies, which are extrapolated from a Gaussian smearing of 0.2 eV. Each energy had a search for lower electronic states. rev-vdW-DF2's also tested for a magnet, and the other methods have spin only where it found one. Free molecules and solids were relaxed in rev-vdW-DF2 too, in cells and meshes of their own, and each method has one cutoff for them and the slab. Atoms count as bonded within 1.22 times the sum of their covalent radii plus 0.1 Å, and hollows of different stacking aren't told apart. Wavenumbers are with the slab held still, so by the reduced mass the stretch of a bond to one of its atoms is too low, by up to about half where that atom is much the lighter.", "search": "The learned potential PET-MAD relaxed 112 starts, which were made by docking it at random sites. It then tried 96 changes to the lowest. Another learned potential relaxed 144 more starts. DFT relaxed 3 of the proposed structures.", "known_errors": ["Against 9 binding energies of H, O and small molecules on Ru, Rh and Ir, derived from measurements, the mean absolute error was 0.33 eV (29% of the mean size) in rev-vdW-DF2, 0.49 (43%) in r²SCAN+rVV10, 0.33 (29%) in optB88-vdW and 0.29 (25%) in RPBE. In rev-vdW-DF2, all of them were too strong. RPBE's error is mostly that of NH₃ and two alkanes, which it binds too weakly or not at all. In rev-vdW-DF2, 7 differences between them of over 0.2 eV (0.61 on average) were 25% off, and 100% had the right sign. So rev-vdW-DF2 missed our pass mark (0.2 eV and 25%, with differences under 50% off and 85% right in sign). Trends between faces are barely tested. No measured case had a halogen, a precursor or a large ligand, or was on Mo or a compound.", "A random 75 early fragments were searched again, about three times as hard and from another seed. In rev-vdW-DF2 that found a state over 0.1 eV lower (3% of a mean formation energy) in 6 of them, by at most 0.8 eV. The larger ones among them had had about 50 to 65 starts on PET-MAD, where later ones have 112."], "first_starts_that_became_something_else_on_PET-MAD": {"cyclo[CCHCH2CHCHCH]* + H*": 5, "cyclo[CCH2CHCHCHCH]* + H*": 4, "C6H6* + H*": 3, "CCHCH2CHC* + CH* + 2 H*": 2, "others": 5}, "formation_energy_eV": {"reaction": "6 CH4(g) → cyclo[CH2CHCHCHCHCH]* + 8.5 H2(g)", "rev-vdW-DF2": 4.81, "r²SCAN+rVV10": 5.6, "optB88-vdW": 4.92, "RPBE": 7.31, "range": "2.50 eV, 44% of their mean size (0.79 eV without RPBE)", "signs": "agree"}, "in_rev-vdW-DF2": {"bonded": "C to 1 Co (×5)", "bonds_to_the_slab_Å": {"C1–Co(s)": [2.0], "C3–Co(s)": [2.23], "C5–Co(s)": [2.02], "C10–Co(s)": [2.03], "C12–Co(s)": [2.21]}, "own_bonds_Å": {"C1–C3": 1.45, "C3–C5": 1.44, "C5–C7": 1.51, "C7–C10": 1.51, "C1–C12": 1.45, "C10–C12": 1.44}, "bader_charge_e": -0.48, "bader_charges_e": {"C1": -0.13, "C3": -0.16, "C5": -0.12, "C7": 0.05, "C10": -0.12, "C12": -0.16}, "work_function_eV": {"clean": 5.21, "with_it": 4.11}, "d_band_centre_of_the_bonded_atoms_when_clean_eV": -1.39, "moment_of_the_cell_μB": {"clean": 106.89, "with_it": 104.92}, "largest_move_of_a_slab_atom_Å": 0.11, "wavenumbers_cm-1": "75 87 109 232 258 273 396 436 520 538 577 736 763 789 819 833 898 903 910 949 998 1045 1090 1098 1139 1250 1271 1330 1342 1358 1374 1420 2810 2864 2897 2911 3010 3011 3047", "poses_and_their_eV_above_it_on_the_structures_mesh": [["C to 1 Co (×5)", 0.0], ["C to 1 Co (×5)", 0.03]], "structure_Å": "C1 0.00 0.00 2.03; H2 -0.01 -0.99 2.49; C3 1.26 0.72 1.94; H4 2.18 0.15 2.16; C5 1.30 2.16 2.09; H6 2.24 2.57 2.45; C7 0.05 2.83 2.63; H8 0.05 2.74 3.74; H9 0.07 3.92 2.42; C10 -1.22 2.20 2.09; H11 -2.15 2.66 2.45; C12 -1.23 0.77 1.96; H13 -2.17 0.23 2.19; Co(s) 0.02 -0.23 0.04; Co(s) 1.32 1.94 0.08; Co(s) -1.28 1.95 0.08"}, "run_times": ["a search for a fragment's poses with the learned potential PET-MAD (77 atoms): 594 s on 16 vCPUs (AMD EPYC).", "relaxations with a learned potential, and not DFT (77 atoms): 20 s on one shared H100.", "rev-vdW-DF2 relaxation of a slab, 4 runs (64 to 77 atoms): 82 to 388 s each on 16 vCPUs (Intel Xeon).", "rev-vdW-DF2 single point on a slab, with a search for lower electronic states, 3 runs (64 to 77 atoms): 138 to 294 s each on 16 vCPUs (AMD EPYC, Intel Xeon).", "r²SCAN+rVV10 single point on a slab, with a search for lower electronic states, 2 runs (64 to 77 atoms): 241 to 794 s each on 16 vCPUs (AMD EPYC, Intel Xeon).", "optB88-vdW single point on a slab, with a search for lower electronic states, 2 runs (64 to 77 atoms): 277 to 308 s each on 16 vCPUs (Intel Xeon).", "RPBE single point on a slab, with a search for lower electronic states, 2 runs (64 to 77 atoms): 124 to 213 s each on 16 vCPUs (AMD EPYC).", "rev-vdW-DF2 force constants of an adsorbate by finite differences in the DFT code, 3 runs (77 atoms): 599 to 681 s each on 16 vCPUs (AMD EPYC)."]}